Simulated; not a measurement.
{"formula": "BiAuO2", "space_group": "R-3m", "property": "orbital make-up of the electronic states", "method": {"name": "r²SCAN, with Löwdin's projections of the states", "program": "our DFT code", "known_error": "In our tests on 61 crystals, our DFT code and VASP agreed within 0.05 eV on a centre and 1 point on a share nine times in ten, but another choice of orbitals often changes a share by 10 to 60% of itself, and typically moves a centre by 0.1 eV, or by 0.3 for an early metal's d and 0.7 for a metal's p."}, "notes": ["Our DFT code projects the states on free atoms' orbitals, made orthogonal by Löwdin's method, and our own script averages over energy, so counts and shares are approximate.", "A shell's centre is the mean energy of the middle 80% of its filled states, over all its element's atoms, and its marks are the means around their 10% and 90% points. Its count includes its share of the bonds, so a formally empty shell has one too.", "What a shell has below the lowest energy that is counted, as in the 2s bands of N, O and F, is left out, so its count can be short.", "Energies are from the valence-band top, and states are counted down to −12 eV, or −17 for Bi 6s. A shell may have gaps between its marks, so its centre is a mean and needn't be a level. Weight in a distant band can pull a mark far out, and the centre too.", "The shares of the highest filled and the lowest empty state are means over any states that are degenerate with them. Those within 0.3 eV can differ, since a flatter band nearby can outweigh that state.", "The rest of the states lies in shells that aren't named, such as most elements' outer s, or in no orbital, as between the atoms. Most metals' empty p shells aren't projected on, so their neighbours' counts and shares take in part of that weight.", "These states are calculated without spin–orbit coupling, which would split Au 5d and Bi 6p, and could mix or swap the make-up of the band edges.", "The remaining notes are on the crystal's structure and ground state.", "With spin–orbit coupling a gap in r²SCAN is usually too narrow, so it needn't be nearer the real one than the gap without."], "caution": "The crystal's structure or ground state is in some doubt; see the notes after the results.", "values": {"filled_shells": {"Bi 6s": {"electrons_per_atom": 1.8, "centre_eV": -9.27, "lower_mark_eV": -10.9, "upper_mark_eV": -1.5}, "Bi 6p": {"electrons_per_atom": 1.3, "centre_eV": -4.73, "lower_mark_eV": -6.4, "upper_mark_eV": -1.9}, "Au 5d": {"electrons_per_atom": 9.5, "centre_eV": -2.55, "lower_mark_eV": -5.0, "upper_mark_eV": -1.1}, "O 2p": {"electrons_per_atom": 5.0, "centre_eV": -3.86, "lower_mark_eV": -6.8, "upper_mark_eV": -0.9}}, "shares_within_0.3_eV_of_the_valence_band_top_percent": {"O 2p": 63, "Au 5d": 22, "Bi 6s": 12, "the rest": 2}, "shares_within_0.3_eV_of_the_conduction_band_bottom_percent": {"Bi 6p": 84, "O 2p": 6, "Au 5d": 1, "the rest": 9}, "shares_of_the_highest_filled_state_percent": {"O 2p": 62, "Au 5d": 24, "Bi 6s": 11, "the rest": 3}, "shares_of_the_lowest_empty_state_percent": {"Bi 6p": 86, "O 2p": 5, "the rest": 9}}, "structure": {"cell": {"a": 3.734, "c": 18.3}, "sites": [["Bi", "3a", 0, 0, 0], ["Au", "3b", 0, 0, 0.5], ["O", "6c", 0, 0, 0.3901]], "relaxed_in": "r²SCAN", "starting_structure": "a calculated one from the Alexandria database"}, "ground_state": {"method": "r²SCAN", "program": "our DFT code", "energy_above_hull_meV_per_atom": 140, "magnetic_order": "none"}, "notes_on_the_results": {"notes": ["The remaining notes are on the crystal's structure and ground state.", "Another structure of this formula, one from the Materials Project in space group P2_1/m, lies 91 meV per atom below the crystal.", "In our tests on compounds of Rh, Ir, Pd, Pt or Au with oxygen or a halogen, so narrow a gap in r²SCAN was typically 45 to 65% narrower than HSE06's, which may itself be too wide."]}, "run_times": {"this_property": ["Our DFT code, r²SCAN single point with density of states (4 atoms, 9×9×9 k-mesh, 17×17×17 k-mesh for the density of states): 14 s on 4 vCPUs (AMD EPYC)."]}}